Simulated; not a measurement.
{"formula": "Au2Al", "space_group": "Pnnm", "property": "plasma frequency and Fermi velocity", "method": {"name": "r²SCAN", "program": "The DFT code and BoltzTraP2 26.3.1", "known_error": "In our tests on 28 metals, its plasma frequencies missed the measured ones by 13% in the median and were mostly too high, most of all in the magnets Fe and FeSn, at 1.7 and 2.6 times the measured."}, "notes": ["BoltzTraP2 interpolated the bands from 10168 irreducible k-points. The sums over the Fermi surface are at 300 K, without spin–orbit coupling. The plasma frequency is Drude's, unscreened. All electrons are taken to have one mean free path λ, which isn't calculated. Correlations that make electrons heavier are left out."], "caution": "The crystal's structure or ground state is in some doubt; see the notes after the results.", "values": {"plasma_frequency_eV": 6.23, "rms_fermi_velocity_1e5_m_per_s": 10.3, "resistivity_times_mean_free_path_1e-16_ohm_m2": 13.7, "lowest_plasma_frequency_eV": 5.02, "highest_plasma_frequency_eV": 6.81, "resistivity_times_mean_free_path_along_best_axis_1e-16_ohm_m2": 11.7, "resistivity_times_mean_free_path_along_worst_axis_1e-16_ohm_m2": 19.9}, "structure": {"cell": {"a": 8.924, "b": 17.114, "c": 3.225}, "sites": [["Au", "4g", 0.3264, 0.4046, 0], ["Au", "4g", 0.3306, 0.7871, 0], ["Au", "4g", 0.3446, 0.0143, 0], ["Au", "4g", 0.3615, 0.1863, 0], ["Au", "4g", 0.3652, 0.6068, 0], ["Al", "2a", 0, 0, 0], ["Al", "4g", 0.0218, 0.7981, 0], ["Al", "4g", 0.0296, 0.4015, 0]], "relaxed_in": "r²SCAN", "starting_structure": "a calculated one from the Materials Project"}, "ground_state": {"method": "r²SCAN", "program": "dft", "energy_above_hull_meV_per_atom": 9, "magnetic_order": "none"}, "notes_on_the_results": {"notes": ["The plasma frequency is 6.81 eV along b, 6.69 along c and 5.02 along a, with a root mean square of 6.23. On their own k-mesh, these sums have 0.23 states per eV and atom at the Fermi level.", "The resistivity times λ is 11.7 × 10⁻¹⁶ Ω m² along b, 12.1 along c and 19.9 along a, with a harmonic mean of 13.7.", "The remaining notes are on the crystal's structure and ground state.", "Another structure of this formula, one built by analogy in space group Cmc2_1, lies 5 meV per atom below the crystal."]}, "run_times": {"this_property": ["r²SCAN single point with band energies, 48 runs (30 atoms, 96 k-points): from 23 s (bands at 46 k-points) to 2.4 min (bands at 424 k-points) on 16 vCPUs (AMD EPYC), summing to 68 min.", "BoltzTraP2, band interpolation and Boltzmann transport, 5 runs (30 atoms): from 8 s (11 bands, 46 irreducible k-points) to 27 s (12 bands, 1,408 irreducible k-points) on 4 vCPUs (AMD EPYC), summing to 68 s.", "BoltzTraP2, band interpolation and Boltzmann transport, 2 runs (30 atoms, 12 bands): 43 s (3,696 irreducible k-points) and 7.3 min (10,168 irreducible k-points) on 32 vCPUs (AMD EPYC).", "Together these used 23 vCPU-hours."]}}